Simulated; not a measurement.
{"formula": "(NH4)2Nd2(CO3)(C2O4)3·2H2O", "space_group": "P-1", "property": "Bader charges", "method": {"name": "r²SCAN+rVV10, with Bader's analysis of the density", "program": "our DFT code", "known_error": "In our tests on ten compounds of lanthanides with 4f in the core, our DFT code's charge on the lanthanide was 0.03 to 0.08 e higher than VASP's, and no other element's differed by more."}, "notes": ["Sites are numbered by element in the order of the structure's list, and are given only where an element's atoms differ by 0.05 e or more.", "A Bader charge is not an oxidation state: in a salt it's usually smaller, and in an alloy it also counts how the atoms share the space.", "Our own script averages the atoms' charges, and gives any maximum of the density on a bond between two like atoms of a non-metal or metalloid to those atoms.", "The remaining notes are on the crystal's structure and ground state.", "Nd is calculated as trivalent, with its 4f electrons held in the core, so their moment and levels are left out. Its PAW file is pslibrary's, regenerated with an added f projector that was set by agreement with VASP.", "The gap in r²SCAN+rVV10 is usually too narrow, but the 4f levels that are left out, above all Pr's and Tb's, can really lie inside a wide gap, and make the real one narrower still."], "values": {"mean_charges_e": {"N": -1.18, "H": 0.55, "Nd": 2.33, "C": 1.83, "O": -1.28}, "charges_of_unlike_sites_e": {"H1": 0.63, "H2": 0.66, "H3": 0.51, "H4": 0.49, "H5": 0.51, "H6": 0.51, "H7": 0.52, "H8": 0.52, "H9": 0.51, "H10": 0.62, "H11": 0.49, "H12": 0.64, "C1": 1.76, "C2": 1.73, "C3": 1.76, "C4": 1.77, "C5": 2.34, "C6": 1.73, "C7": 1.75, "O1": -1.27, "O2": -1.27, "O3": -1.28, "O4": -1.28, "O5": -1.28, "O6": -1.29, "O7": -1.27, "O8": -1.28, "O9": -1.28, "O10": -1.26, "O11": -1.26, "O12": -1.32, "O13": -1.28, "O14": -1.26, "O15": -1.28, "O16": -1.3, "O17": -1.28}, "mean_basin_volumes_Å3": {"N": 15.0, "H": 2.3, "Nd": 15.6, "C": 4.7, "O": 15.8}}, "structure": {"cell": {"a": 8.571, "b": 9.467, "c": 10.318, "alpha": 73.3, "beta": 87.61, "gamma": 80.06}, "sites": [["N", "2i", 0.1827, 0.3438, 0.3595], ["N", "2i", 0.2822, 0.7968, 0.8515], ["H", "2i", 0.1688, 0.6461, 0.1597], ["H", "2i", 0.1449, 0.6705, 0.3036], ["H", "2i", 0.1451, 0.2619, 0.327], ["H", "2i", 0.1443, 0.3353, 0.4563], ["H", "2i", 0.1362, 0.4496, 0.3006], ["H", "2i", 0.1978, 0.7883, 0.7877], ["H", "2i", 0.2453, 0.886, 0.891], ["H", "2i", 0.3049, 0.6992, 0.9305], ["H", "2i", 0.3048, 0.3296, 0.3582], ["H", "2i", 0.3576, 0.4441, 0.0603], ["H", "2i", 0.3853, 0.813, 0.799], ["H", "2i", 0.4338, 0.5369, 0.1355], ["Nd", "2i", 0.1952, 0.3086, 0.8177], ["Nd", "2i", 0.354, 0.9, 0.41], ["C", "2i", 0.0127, 0.9365, 0.5669], ["C", "2i", 0.0174, 0.5731, 0.9479], ["C", "2i", 0.2664, 0.5703, 0.5431], ["C", "2i", 0.2871, 0.0218, 0.0825], ["C", "2i", 0.3052, 0.1356, 0.6342], ["C", "2i", 0.3585, 0.1494, 0.1131], ["C", "2i", 0.3934, 0.5747, 0.6442], ["O", "2i", 0.0326, 0.3062, 0.0257], ["O", "2i", 0.0897, 0.6517, 0.2294], ["O", "2i", 0.0942, 0.5586, 0.8447], ["O", "2i", 0.101, 0.0732, 0.3518], ["O", "2i", 0.1432, 0.8504, 0.5844], ["O", "2i", 0.1581, 0.1597, 0.6555], ["O", "2i", 0.1726, 0.4801, 0.583], ["O", "2i", 0.2427, 0.0454, 0.9618], ["O", "2i", 0.2697, 0.6598, 0.426], ["O", "2i", 0.2827, 0.9067, 0.1776], ["O", "2i", 0.3407, 0.5398, 0.0815], ["O", "2i", 0.3694, 0.0647, 0.5503], ["O", "2i", 0.3694, 0.264, 0.0164], ["O", "2i", 0.4047, 0.4756, 0.7557], ["O", "2i", 0.4045, 0.1287, 0.2319], ["O", "2i", 0.4017, 0.187, 0.6964], ["O", "2i", 0.4738, 0.6782, 0.6058]], "relaxed_in": "r²SCAN+rVV10", "starting_structure": "a measured one from the Crystallography Open Database"}, "ground_state": {"method": "r²SCAN+rVV10", "program": "our DFT code", "energy_above_hull_meV_per_atom": 29, "magnetic_order_without_4f_moments": "none"}, "run_times": {"this_property": ["Our DFT code, r²SCAN+rVV10 single point with Bader charges (80 atoms, 60 k-points): 93 s on 16 vCPUs (AMD EPYC)."]}}